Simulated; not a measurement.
{"subject": "Diffusion of Ni along the coincidence interface of Cu(111) with N-terminated WC-type TaN(0001)", "series": ["Solutes and the host's own atoms diffusing along the coincidence interface of Cu(111) with N-terminated WC-type TaN(0001), in which the moving element changes", "Diffusion of Ni along interfaces of Cu (fcc), in which the liner or cap changes"], "method": "Plane-wave PAW r²SCAN, at a cutoff of 510 eV, with no spin–orbit coupling, zero-point energy, tunnelling or entropy. The periodic cell has 147 sites and one defect, 8.8 Å from its images. Its size is fixed, as are the atoms at its second interface, 14.0 Å away through the Cu and 9.9 Å on the other side. The perfect crystal's cell has 108 sites, and meshes that are about as dense. A learned potential proposed the defect's forms and the hops between them, some of several atoms at once, from 4.5 Å into the Cu, where heights are negative, to 1.0 Å beyond the interface. The guest wasn't tried on the sites of the TaN or inside that, where it may lie lower. An optimiser of ours then relaxed on r²SCAN's forces the forms that might be lowest, and the forms and saddles of the lowest routes, aiming at 0.03 eV/Å, on 6 k-points and with a Gaussian smearing of 0.25 eV. It passed by those of the host's hops that the potential, corrected by the case's DFT results, put about 0.3 eV or more under their route's top. Hops in which atoms pass from site to site in a ring round the cell were left out. Each relaxed hop was traced from end to end, in steps that move no atom by more than about 1 Å, so a short one may have no points but its ends and its top. No frequencies were calculated. Each energy is a single point on 35 k-points, with a search for lower electronic states, extrapolated from a smearing of 0.15 eV. There the program solves a few k-points and interpolates to the rest, and the search's trials take a coarser mesh. The other methods are such single points on r²SCAN's deciding structures, on 35 k-points, scaled to their own volume of Cu: PBEsol (480 eV, lengths × 0.9964) and RPBE (480 eV, lengths × 1.0269). Lengths, charges and moments are r²SCAN's. A route is a chain of hops that carries Ni on without end, at least partly along the named direction, and its migration barrier is its highest point over that defect's lowest form. A guest and its vacancy or extra atom travel together, within about half the cell's width, so routes on which they part are left out. Each activation energy counts from the lowest state in its own cell, so where the interface binds the mover it can have a higher one than the crystal and still carry more. An activation energy adds the cost of forming that defect from the lowest state of Ni in the same cell, with the host's atoms taken from or given to the perfect crystal.", "known_errors": "In random cases without a gap, a second search, twice as hard and on another potential, changed the easiest direction's value by 0.03 eV on average (2% of the mean value), and by over 0.1 eV in 4 of 32, and the other direction's by 0.02 eV on average (1% of the mean value), and by over 0.1 eV in 3 of 32. In tests, mostly of metals' grain boundaries, a new search in a cell of about twice the area changed the easiest direction's value by 0.15 eV on average (8% of the mean value), and by over 0.1 eV in 7 of 12, and the other direction's by 0.13 eV on average (6% of the mean value), and by over 0.1 eV in 3 of 11. One ordered boundary or interface at 0 K isn't a real one, which is more disordered and has many routes.", "lab_check": "This sort missed its lab check, of activation energies along wires' interfaces. Differences between liners or caps were off by 0.39 eV, or 128% of their measured size. Real liners and caps are often amorphous, and ours are crystals.", "clean_interface": {"method": "r²SCAN", "surface_cells_of_wire_and_partner": [4, 3], "angle_between_their_shortest_lattice_vectors_deg": 30.0, "wire_strain_percent": 0, "partner_principal_strains_percent": [-0.6, -0.6], "wire_thickness_A": 14.0, "partner_thickness_A": 9.9, "wire_atoms_in_a_full_layer": 12, "wire_atoms_added_at_the_interface": 0, "wires_outer_layers": [{"atoms": 12, "spacing_from_the_partners_first_layer_A": 1.65}], "pairs_across_the_interface": {"Cu-N": {"shortest_A": 1.88, "within_2.44_A": {"pairs_per_nm2": 31.6, "mean_A": 2.1}}, "Cu-Ta": {"shortest_A": 2.92, "within_3.62_A": {"pairs_per_nm2": 40.6, "mean_A": 3.34}}}, "work_of_parting_one_layer_within_the_wire_J_m2": 3.32, "found_by": "learned potentials' searches over translations and the number of the wire's atoms, with the lowest forms relaxed in r²SCAN. The orientation and termination were chosen, and the interface was kept sharp."}, "in_the_perfect_crystal": [{"defect": "Ni on a site", "searched": {"PET-MAD": {"starts": 5, "forms": 1}, "r²SCAN": {"forms": 1}}, "forms": [{"form": "A", "Ni": {"neighbours_A": {"Cu": [2.51, 2.51, 2.51, 2.51, 2.52, 2.52, 2.52, 2.52, 2.52, 2.52, 2.52, 2.52]}, "next_atom_beyond_those_A": 3.57, "Voronoi_volume_A3": 11.3, "from_the_nearest_Cu_site_A": 0.0, "Bader_charge_e": -0.08, "moment_muB": 0.0}, "over_the_lowest_form_eV": {"r²SCAN": 0.0}}], "lowest_form_over_the_lowest_state_of_Ni_here_eV": {"r²SCAN": 0.0, "PBEsol": 0.0, "RPBE": 0.0}}, {"defect": "Ni in place of Cu, with one Cu vacancy", "searched": {"PET-MAD": {"starts": 20, "forms": 6, "paths": 10}, "r²SCAN": {"forms": 6, "paths": 2}}, "forms": [{"form": "A", "Ni": {"neighbours_A": {"Cu": [2.51, 2.51, 2.51, 2.51, 2.51, 2.51, 2.51, 2.51, 2.52, 2.52, 2.52, 2.52]}, "next_atom_beyond_those_A": 3.57, "Voronoi_volume_A3": 11.2, "from_the_nearest_Cu_site_A": 0.01, "Bader_charge_e": -0.09, "moment_muB": 0.0}, "emptiest_Cu_site_before_it_was_emptied": {"neighbours_A": {"Cu": [2.53, 2.53, 2.53, 2.53, 2.53, 2.53, 2.53, 2.53, 2.53, 2.53, 2.53, 2.53]}, "next_atom_beyond_those_A": 3.58, "Voronoi_volume_A3": 11.4}, "nearest_atom_to_that_site_now_A": 2.49, "Ni_to_that_A": 3.57, "over_the_lowest_form_eV": {"r²SCAN": 0.0}}, {"form": "B", "Ni": {"neighbours_A": {"Cu": [2.51, 2.51, 2.51, 2.51, 2.51, 2.52, 2.52, 2.52, 2.52, 2.52, 2.52, 2.54]}, "next_atom_beyond_those_A": 3.57, "Voronoi_volume_A3": 11.3, "from_the_nearest_Cu_site_A": 0.0, "Bader_charge_e": -0.08, "moment_muB": 0.0}, "emptiest_Cu_site_before_it_was_emptied": {"neighbours_A": {"Cu": [2.53, 2.53, 2.53, 2.53, 2.53, 2.53, 2.53, 2.53, 2.53, 2.53, 2.53, 2.53]}, "next_atom_beyond_those_A": 3.58, "Voronoi_volume_A3": 11.4}, "nearest_atom_to_that_site_now_A": 2.49, "Ni_to_that_A": 5.06, "over_the_lowest_form_eV": {"r²SCAN": 0.04}}, {"form": "C", "Ni": {"neighbours_A": {"Cu": [2.49, 2.49, 2.49, 2.49, 2.51, 2.51, 2.51, 2.51, 2.51, 2.51, 2.51]}, "next_atom_beyond_those_A": 3.56, "Voronoi_volume_A3": 11.9, "from_the_nearest_Cu_site_A": 0.0, "Bader_charge_e": -0.08, "moment_muB": 0.0}, "emptiest_Cu_site_before_it_was_emptied": {"neighbours_A": {"Cu": [2.53, 2.53, 2.53, 2.53, 2.53, 2.53, 2.53, 2.53, 2.53, 2.53, 2.53, 2.53]}, "next_atom_beyond_those_A": 3.58, "Voronoi_volume_A3": 11.4}, "nearest_atom_to_that_site_now_A": 2.48, "Ni_to_that_A": 2.53, "over_the_lowest_form_eV": {"r²SCAN": 0.09}}], "lowest_form_over_the_lowest_state_of_Ni_here_eV": {"r²SCAN": 1.14, "PBEsol": 1.24, "RPBE": 0.99}, "main_hops": [{"hop": 1, "between_forms": ["C", "C"], "atoms_that_move_A": [["Ni", 2.52]], "Ni_at_the_top": {"neighbours_A": {"Cu": [2.33, 2.33, 2.33, 2.33, 2.69, 2.7, 2.7, 2.7]}, "next_atom_beyond_those_A": 3.3, "Voronoi_volume_A3": 14.2, "Bader_charge_e": 0.02, "moment_muB": -0.0}, "top_over_its_two_ends_eV": {"r²SCAN": [1.05, 1.05]}, "top_over_the_lowest_form_eV": {"r²SCAN": 1.14}}], "lowest_route_in_any_direction": {"hops_in_a_repeat": 5, "repeat_A": 2.53, "highest_hop": 1, "migration_barrier_eV": {"r²SCAN": 1.14, "PBEsol": 1.14, "RPBE": 0.99}}}, {"defect": "Ni as an interstitial, or on a site beside an interstitial Cu atom", "not_calculated": "The learned potential put this defect's forms, and any routes that it found, over 1 eV above another's."}], "at_the_interface": [{"defect": "Ni on a site", "searched": {"PET-MAD": {"starts": 20, "forms": 4}, "r²SCAN": {"forms": 4}}, "forms": [{"form": "A", "Ni": {"height_A": -0.64, "neighbours_A": {"N": [2.01, 2.02]}, "next_atom_beyond_those_A": 2.47, "Voronoi_volume_A3": 10.6, "from_the_nearest_Cu_site_A": 0.13, "Bader_charge_e": 0.33, "moment_muB": 0.0}, "over_the_lowest_form_eV": {"r²SCAN": 0.0}}, {"form": "B", "Ni": {"height_A": -0.94, "neighbours_A": {"N": [1.81]}, "next_atom_beyond_those_A": 2.43, "Voronoi_volume_A3": 10.3, "from_the_nearest_Cu_site_A": 0.04, "Bader_charge_e": 0.15, "moment_muB": 0.0}, "over_the_lowest_form_eV": {"r²SCAN": 0.1}}], "lowest_form_over_the_lowest_state_of_Ni_here_eV": {"r²SCAN": 0.0, "PBEsol": 0.0, "RPBE": 0.0}}, {"defect": "Ni in place of Cu, with one Cu vacancy", "searched": {"PET-MAD": {"starts": 96, "forms": 64, "paths": 77}, "r²SCAN": {"forms": 15, "paths": 6, "further_tops_looked_at": 1}}, "forms": [{"form": "A", "Ni": {"height_A": -0.64, "neighbours_A": {"N": [1.99, 2.03]}, "next_atom_beyond_those_A": 2.49, "Voronoi_volume_A3": 10.7, "from_the_nearest_Cu_site_A": 0.15, "Bader_charge_e": 0.34, "moment_muB": 0.0}, "emptiest_Cu_site_before_it_was_emptied": {"height_A": -0.77, "neighbours_A": {"N": [2.13, 2.14]}, "next_atom_beyond_those_A": 2.48, "Voronoi_volume_A3": 10.9}, "nearest_atom_to_that_site_now_A": 2.16, "Ni_to_that_A": 4.22, "over_the_lowest_form_eV": {"r²SCAN": 0.0}}, {"form": "B", "Ni": {"height_A": -0.62, "neighbours_A": {"N": [1.96, 2.03]}, "next_atom_beyond_those_A": 2.47, "Voronoi_volume_A3": 10.8, "from_the_nearest_Cu_site_A": 0.17, "Bader_charge_e": 0.36, "moment_muB": -0.0}, "emptiest_Cu_site_before_it_was_emptied": {"height_A": -0.77, "neighbours_A": {"N": [2.13, 2.14]}, "next_atom_beyond_those_A": 2.48, "Voronoi_volume_A3": 10.9}, "nearest_atom_to_that_site_now_A": 2.16, "Ni_to_that_A": 2.52, "over_the_lowest_form_eV": {"r²SCAN": 0.03}}, {"form": "C", "Ni": {"height_A": -0.62, "neighbours_A": {"N": [1.97, 2.01]}, "next_atom_beyond_those_A": 2.47, "Voronoi_volume_A3": 10.9, "from_the_nearest_Cu_site_A": 0.16, "Bader_charge_e": 0.36, "moment_muB": 0.09}, "emptiest_Cu_site_before_it_was_emptied": {"height_A": -0.77, "neighbours_A": {"N": [2.13, 2.14]}, "next_atom_beyond_those_A": 2.48, "Voronoi_volume_A3": 10.9}, "nearest_atom_to_that_site_now_A": 2.16, "Ni_to_that_A": 2.55, "over_the_lowest_form_eV": {"r²SCAN": 0.04}}, {"form": "D", "Ni": {"height_A": -0.64, "neighbours_A": {"N": [2.0, 2.01]}, "next_atom_beyond_those_A": 2.46, "Voronoi_volume_A3": 10.7, "from_the_nearest_Cu_site_A": 0.14, "Bader_charge_e": 0.35, "moment_muB": 0.0}, "emptiest_Cu_site_before_it_was_emptied": {"height_A": -0.77, "neighbours_A": {"N": [2.13, 2.14]}, "next_atom_beyond_those_A": 2.48, "Voronoi_volume_A3": 10.9}, "nearest_atom_to_that_site_now_A": 2.16, "Ni_to_that_A": 5.04, "over_the_lowest_form_eV": {"r²SCAN": 0.06}}, {"form": "E", "Ni": {"height_A": -0.64, "neighbours_A": {"N": [1.99, 2.03]}, "next_atom_beyond_those_A": 2.44, "Voronoi_volume_A3": 11.1, "from_the_nearest_Cu_site_A": 0.14, "Bader_charge_e": 0.36, "moment_muB": 0.13}, "emptiest_Cu_site_before_it_was_emptied": {"height_A": -0.77, "neighbours_A": {"N": [2.13, 2.14]}, "next_atom_beyond_those_A": 2.48, "Voronoi_volume_A3": 10.9}, "nearest_atom_to_that_site_now_A": 2.16, "Ni_to_that_A": 2.55, "over_the_lowest_form_eV": {"r²SCAN": 0.08}}], "lowest_form_over_the_lowest_state_of_Ni_here_eV": {"r²SCAN": 0.41, "PBEsol": 0.5, "RPBE": 0.24}, "main_hops": [{"hop": 1, "between_forms": ["one that isn't listed", "one that isn't listed"], "atoms_that_move_A": [["Cu", 2.33]], "Cu_at_the_top": {"height_A": -0.67, "neighbours_A": {"N": [2.06, 2.3, 2.36], "Cu": [2.33, 2.39, 2.39]}, "next_atom_beyond_those_A": 2.71, "Voronoi_volume_A3": 12.3, "Bader_charge_e": 0.44, "moment_muB": 0.0}, "top_over_the_lowest_form_eV": {"r²SCAN": 0.68}}, {"hop": 2, "between_forms": ["one that isn't listed", "one that isn't listed"], "atoms_that_move_A": [["Ni", 2.3]], "Ni_at_the_top": {"height_A": -0.66, "neighbours_A": {"N": [1.9]}, "next_atom_beyond_those_A": 2.33, "Voronoi_volume_A3": 12.3, "Bader_charge_e": 0.46, "moment_muB": 0.76}, "top_over_the_lowest_form_eV": {"r²SCAN": 0.72}}, {"hop": 3, "between_forms": ["C", "E"], "atoms_that_move_A": [["Ni", 2.55]], "Ni_at_the_top": {"height_A": -0.92, "neighbours_A": {"N": [1.82]}, "next_atom_beyond_those_A": 2.26, "Voronoi_volume_A3": 13.1, "Bader_charge_e": 0.29, "moment_muB": 0.0}, "top_over_its_two_ends_eV": {"r²SCAN": [0.76, 0.72]}, "top_over_the_lowest_form_eV": {"r²SCAN": 0.79}}], "lowest_route_along_[-101]": {"hops_in_a_repeat": 10, "repeat_A": {"[-101]": 2.53, "[1-21]": 4.38}, "highest_hop": 3, "migration_barrier_eV": {"r²SCAN": 0.79, "PBEsol": 0.86, "RPBE": 0.55}}, "lowest_route_along_[1-21]": {"hops_in_a_repeat": 10, "repeat_A": {"[-101]": 2.53, "[1-21]": 4.38}, "highest_hop": 3, "migration_barrier_eV": {"r²SCAN": 0.79, "PBEsol": 0.86, "RPBE": 0.55}}}, {"defect": "Ni as an interstitial, or on a site beside an interstitial Cu atom", "not_calculated": "The learned potential put this defect's forms, and any routes that it found, over 1 eV above another's."}], "result": {"in the perfect crystal": {"carried_in_r²SCAN_by": "Ni in place of Cu, with one Cu vacancy", "activation_energy_eV": {"r²SCAN": 2.28, "PBEsol": 2.38, "RPBE": 1.98}}, "along [-101]": {"carried_in_r²SCAN_by": "Ni in place of Cu, with one Cu vacancy", "activation_energy_eV": {"r²SCAN": 1.21, "PBEsol": 1.37, "RPBE": 0.79}}, "along [1-21]": {"carried_in_r²SCAN_by": "Ni in place of Cu, with one Cu vacancy", "activation_energy_eV": {"r²SCAN": 1.21, "PBEsol": 1.37, "RPBE": 0.79}}, "segregation_energy_eV_negative_if_bound": {"r²SCAN": -0.15, "PBEsol": -0.16, "RPBE": -0.1}, "easiest_top_over_the_lowest_state_in_the_perfect_crystal_eV": {"r²SCAN": 1.06, "PBEsol": 1.21, "RPBE": 0.69}, "easiest_direction_less_the_perfect_crystal_eV": {"r²SCAN": -1.07, "PBEsol": -1.01, "RPBE": -1.19}, "agreement": "The methods agree on the sign. In r²SCAN, PBEsol and RPBE the activation energy is lower along the interface. They span 0.18 eV, or 15% of the largest.", "with_the_segregation_energy_counted": {"about": "That difference plus the segregation energy is the change in the activation energy of the flux of Ni, while it's dilute and in equilibrium with the perfect crystal. A strongly bound one soon fills its sites, and then gains less.", "easiest_direction_less_the_perfect_crystal_eV": {"r²SCAN": -1.22, "PBEsol": -1.17, "RPBE": -1.29}, "agreement": "The methods agree on the sign. In r²SCAN, PBEsol and RPBE that flux has a lower activation energy along the interface. They span 0.12 eV, or 9% of the largest."}, "log10_rates": {"about": "The common logarithm of (kT/h) exp(−E/kT), per second, with that activation energy as E. The prefactor is assumed, and entropies and correlation are left out, so it may be off by a few powers of ten.", "at_100_C": {"easiest direction": {"r²SCAN": -3.5, "PBEsol": -5.6, "RPBE": 2.2, "spread": 7.8}, "perfect crystal": {"r²SCAN": -17.9, "PBEsol": -19.3, "RPBE": -13.9, "spread": 5.4}}, "at_400_C": {"easiest direction": {"r²SCAN": 4.1, "PBEsol": 2.9, "RPBE": 7.2, "spread": 4.3}, "perfect crystal": {"r²SCAN": -3.9, "PBEsol": -4.7, "RPBE": -1.7, "spread": 3.0}}}}, "structures": {"of": "Ni in place of Cu, with one Cu vacancy, at the interface, relaxed in r²SCAN", "cell_A": [[7.5849, 4.3791, 0.0], [-7.5849, 4.3791, 0.0], [0.0, 0.0, 23.9352]], "interface_at_z_A": 11.97, "symbols": "Ta Ta Ta N N N Ta Ta Ta N N N Ta Ta Ta N N N Cu Cu Cu Cu Cu Cu Cu Cu Cu Cu Cu Cu N N N Ta Ta Ta N N N Ta Ta Ta N N N N N N Ta Ta Ta N N N Ta Ta Ta N N N N N N Ta Ta Ta N N N Ta Ta Ta N N N Cu Cu Cu Cu Cu Cu Cu Cu Cu Cu Cu Cu Cu Cu Cu Cu Cu Cu Cu Cu Cu Cu Cu Cu Cu Cu Cu Cu Cu Cu Cu Cu Cu Cu Cu Cu Cu Cu Cu Cu Cu Cu Cu Cu Cu Cu Cu Cu Cu Cu Cu Cu Cu Cu Cu Cu Cu Cu Cu Cu Cu Cu Cu Cu Cu Cu Cu Cu Cu Cu Ni", "lowest_form_A": [[-1.68, 2.92, 19.83], [3.37, 0.01, 19.83], [0.84, 1.46, 19.83], [1.68, 2.92, 20.98], [1.68, 0.0, 21.09], [-0.84, 1.46, 21.1], [-4.21, 7.3, 19.83], [0.84, 4.39, 19.83], [-1.69, 5.84, 19.83], [-0.84, 7.3, 20.98], [-0.84, 4.38, 21.09], [-3.37, 5.84, 21.1], [0.85, 7.3, 19.83], [5.9, 4.39, 19.83], [3.37, 5.84, 19.83], [4.21, 7.3, 20.98], [4.21, 4.38, 21.09], [1.68, 5.84, 21.1], [1.68, 2.92, 22.86], [2.97, 0.68, 22.65], [0.45, 0.78, 22.65], [-0.9, 2.92, 22.65], [-0.84, 7.3, 22.86], [0.45, 5.06, 22.65], [-2.08, 5.16, 22.65], [-3.43, 7.3, 22.65], [4.21, 7.3, 22.86], [5.5, 5.06, 22.65], [2.98, 5.16, 22.65], [1.63, 7.3, 22.65], [1.68, 2.93, 12.86], [1.72, 0.02, 12.73], [-0.85, 1.43, 12.76], [-1.66, 2.93, 13.96], [3.37, -0.0, 14.02], [0.83, 1.46, 14.0], [1.68, 2.92, 15.5], [1.68, 0.0, 15.5], [-0.85, 1.46, 15.5], [3.37, 2.92, 16.92], [3.37, 0.0, 16.92], [0.84, 1.46, 16.92], [1.68, 2.92, 18.34], [1.68, 0.0, 18.34], [-0.84, 1.46, 18.34], [-0.84, 7.3, 12.87], [-0.85, 4.42, 12.76], [-3.4, 5.83, 12.75], [-4.22, 7.3, 14.01], [0.83, 4.39, 14.0], [-1.7, 5.84, 14.01], [-0.84, 7.3, 15.51], [-0.85, 4.38, 15.5], [-3.38, 5.84, 15.5], [0.84, 7.3, 16.92], [0.84, 4.38, 16.92], [-1.69, 5.84, 16.92], [-0.84, 7.3, 18.34], [-0.85, 4.38, 18.34], [-3.37, 5.84, 18.34], [4.23, 7.28, 12.86], [4.22, 4.38, 12.75], [1.69, 5.85, 12.75], [0.85, 7.3, 14.01], [5.89, 4.38, 14.02], [3.36, 5.84, 14.01], [4.21, 7.3, 15.5], [4.21, 4.38, 15.5], [1.68, 5.85, 15.5], [5.9, 7.3, 16.91], [5.9, 4.38, 16.92], [3.37, 5.84, 16.92], [4.21, 7.3, 18.34], [4.21, 4.38, 18.34], [1.68, 5.84, 18.34], [2.96, 2.17, 0.85], [4.24, 0.01, 0.85], [1.69, -0.0, 0.78], [0.41, 2.19, 0.85], [-0.83, 1.46, 2.92], [-2.09, 3.65, 2.9], [0.43, 3.65, 2.9], [1.7, 1.45, 2.9], [0.45, 0.72, 4.97], [-0.81, 2.92, 4.97], [1.71, 2.91, 4.97], [2.97, 0.73, 4.97], [1.72, -0.01, 7.03], [0.46, 2.17, 7.05], [2.99, 2.18, 7.05], [4.24, 0.0, 7.05], [0.45, 3.63, 9.08], [1.74, 1.42, 9.12], [-0.8, 1.47, 9.15], [-2.04, 3.66, 9.07], [1.75, 2.9, 11.0], [0.45, 0.84, 11.22], [0.43, 6.55, 0.84], [1.71, 4.39, 0.85], [-0.84, 4.38, 0.78], [-2.12, 6.57, 0.85], [-3.36, 5.84, 2.92], [-4.62, 8.02, 2.9], [-2.1, 8.03, 2.9], [-0.83, 5.83, 2.9], [-2.08, 5.11, 4.98], [-3.35, 7.3, 4.97], [-0.82, 7.29, 4.97], [0.45, 5.11, 4.97], [-0.8, 4.38, 7.02], [-2.08, 6.56, 7.06], [0.46, 6.57, 7.05], [1.72, 4.38, 7.03], [-2.09, 8.03, 9.09], [-0.79, 5.8, 9.1], [-3.33, 5.82, 9.2], [-4.59, 8.04, 9.08], [-0.81, 7.29, 11.0], [0.46, 4.99, 11.22], [-2.0, 5.07, 11.21], [-3.36, 7.3, 11.22], [5.49, 6.55, 0.84], [6.76, 4.39, 0.85], [4.22, 4.38, 0.78], [2.94, 6.57, 0.85], [1.7, 5.84, 2.92], [0.44, 8.03, 2.9], [2.96, 8.03, 2.9], [4.22, 5.83, 2.9], [2.97, 5.11, 4.97], [1.71, 7.3, 4.97], [4.24, 7.3, 4.97], [5.5, 5.11, 4.97], [4.25, 4.38, 7.02], [2.98, 6.56, 7.05], [5.52, 6.56, 7.04], [6.77, 4.38, 7.04], [2.97, 8.02, 9.12], [4.27, 5.82, 9.09], [1.72, 5.82, 9.16], [0.46, 8.05, 9.09], [4.31, 7.31, 11.0], [5.58, 5.13, 11.22], [3.02, 5.16, 11.2], [1.66, 7.29, 11.21], [3.04, 0.66, 11.33]], "top_of_the_easiest_route_A": [[-1.68, 2.92, 19.83], [3.37, 0.01, 19.83], [0.84, 1.46, 19.83], [1.68, 2.92, 20.98], [1.68, 0.0, 21.09], [-0.84, 1.46, 21.1], [-4.21, 7.3, 19.83], [0.84, 4.39, 19.83], [-1.69, 5.84, 19.83], [-0.84, 7.3, 20.98], [-0.84, 4.38, 21.09], [-3.37, 5.84, 21.1], [0.85, 7.3, 19.83], [5.9, 4.39, 19.83], [3.37, 5.84, 19.83], [4.21, 7.3, 20.98], [4.21, 4.38, 21.09], [1.68, 5.84, 21.1], [1.68, 2.92, 22.86], [2.97, 0.68, 22.65], [0.45, 0.78, 22.65], [-0.9, 2.92, 22.65], [-0.84, 7.3, 22.86], [0.45, 5.06, 22.65], [-2.08, 5.16, 22.65], [-3.43, 7.3, 22.65], [4.21, 7.3, 22.86], [5.5, 5.06, 22.65], [2.98, 5.16, 22.65], [1.63, 7.3, 22.65], [1.7, 2.93, 12.84], [1.7, -0.01, 12.79], [-0.89, 1.48, 12.77], [-1.68, 2.92, 14.03], [3.38, 0.02, 13.99], [0.83, 1.46, 13.96], [1.69, 2.92, 15.5], [1.69, 0.0, 15.5], [-0.84, 1.46, 15.5], [3.37, 2.92, 16.92], [3.37, 0.0, 16.92], [0.85, 1.46, 16.91], [1.68, 2.92, 18.34], [1.69, 0.0, 18.34], [-0.84, 1.46, 18.34], [-0.85, 7.31, 12.88], [-0.85, 4.38, 12.77], [-3.34, 5.86, 12.78], [-4.21, 7.3, 14.01], [0.84, 4.38, 14.02], [-1.67, 5.84, 14.02], [-0.84, 7.3, 15.52], [-0.84, 4.38, 15.51], [-3.37, 5.84, 15.5], [0.84, 7.3, 16.92], [0.84, 4.38, 16.92], [-1.68, 5.84, 16.93], [-0.84, 7.3, 18.34], [-0.84, 4.38, 18.34], [-3.37, 5.84, 18.34], [4.21, 7.31, 12.87], [4.21, 4.39, 12.76], [1.67, 5.83, 12.78], [0.84, 7.3, 14.01], [5.9, 4.39, 14.01], [3.37, 5.83, 14.02], [4.22, 7.3, 15.51], [4.22, 4.38, 15.5], [1.69, 5.84, 15.5], [5.9, 7.3, 16.93], [5.9, 4.38, 16.92], [3.37, 5.84, 16.92], [4.21, 7.3, 18.34], [4.21, 4.38, 18.34], [1.69, 5.84, 18.34], [2.95, 2.17, 0.84], [4.22, 0.02, 0.84], [1.68, 0.0, 0.78], [0.39, 2.2, 0.84], [-0.86, 1.46, 2.91], [-2.12, 3.66, 2.89], [0.4, 3.66, 2.88], [1.66, 1.45, 2.88], [0.4, 0.73, 4.95], [-0.88, 2.93, 4.94], [1.66, 2.92, 4.94], [2.93, 0.73, 4.96], [1.66, -0.0, 7.0], [0.37, 2.21, 6.97], [2.95, 2.21, 6.98], [4.18, 0.0, 7.06], [0.34, 3.64, 9.05], [1.66, 1.52, 8.92], [-0.84, 1.44, 9.17], [-2.14, 3.66, 9.11], [1.62, 2.87, 10.96], [-0.97, 2.84, 11.23], [0.42, 6.55, 0.84], [1.69, 4.4, 0.84], [-0.85, 4.38, 0.78], [-2.14, 6.58, 0.84], [-3.39, 5.84, 2.91], [-4.64, 8.03, 2.88], [-2.12, 8.04, 2.89], [-0.86, 5.84, 2.89], [-2.14, 5.12, 4.97], [-3.38, 7.32, 4.95], [-0.86, 7.3, 4.97], [0.4, 5.11, 4.96], [-0.88, 4.39, 7.01], [-2.14, 6.57, 7.04], [0.4, 6.57, 7.05], [1.66, 4.38, 7.02], [-2.16, 8.02, 9.11], [-0.88, 5.82, 9.09], [-3.44, 5.81, 9.17], [-4.64, 8.04, 9.07], [-0.84, 7.29, 11.01], [0.35, 4.95, 11.18], [-2.18, 5.14, 11.23], [-3.49, 7.2, 11.22], [5.47, 6.55, 0.84], [6.75, 4.4, 0.84], [4.2, 4.38, 0.78], [2.92, 6.58, 0.84], [1.67, 5.84, 2.91], [0.41, 8.03, 2.89], [2.93, 8.03, 2.89], [4.2, 5.84, 2.9], [2.93, 5.11, 4.96], [1.67, 7.3, 4.97], [4.19, 7.3, 4.97], [5.46, 5.12, 4.97], [4.2, 4.39, 7.02], [2.93, 6.57, 7.05], [5.46, 6.58, 7.05], [6.72, 4.39, 7.06], [2.85, 8.05, 9.11], [4.22, 5.84, 9.11], [1.66, 5.79, 9.12], [0.42, 8.06, 9.12], [4.08, 7.38, 11.02], [5.54, 5.03, 11.23], [3.01, 5.06, 11.19], [1.59, 7.01, 11.2], [1.64, 0.51, 11.04]]}, "run_times": ["search for forms and paths on the learned potential PET-MAD, 13 runs (107 to 147 atoms): 2 to 5,309 s each on 8 vCPUs (AMD EPYC, Intel Xeon).", "search for forms and paths on the learned potential PET-MAD, 2 runs (146 to 148 atoms): 862 to 5,735 s each on 16 vCPUs (AMD EPYC, Intel Xeon).", "force constants on the learned potential PET-MAD, from which DFT's optimiser starts, 13 runs (146 to 147 atoms): 40 to 210 s each on 8 vCPUs (AMD EPYC, Intel Xeon).", "r²SCAN relaxations of forms, paths and saddles in the DFT code, 13 runs (146 to 147 atoms): 46 to 209 s each on one H100.", "r²SCAN single point, with a search for lower electronic states, in the DFT code, 16 runs (107 to 147 atoms): 31 to 71 s each on one H100.", "PBEsol stresses of the perfect crystal, for its lattice, in the DFT code (1 atoms): 4 s on 16 vCPUs (AMD EPYC).", "PBEsol single point, with a search for lower electronic states, in the DFT code, 9 runs (107 to 147 atoms): 25 to 44 s each on one H100.", "RPBE stresses of the perfect crystal, for its lattice, in the DFT code (1 atoms): 5 s on 16 vCPUs (AMD EPYC).", "RPBE single point, with a search for lower electronic states, in the DFT code, 9 runs (107 to 147 atoms): 26 to 37 s each on one H100.", "r²SCAN single point, with a search for lower electronic states, in the DFT code (147 atoms): 881 s on 16 vCPUs (AMD EPYC).", "PBEsol single point, with a search for lower electronic states, in the DFT code (147 atoms): 477 s on 16 vCPUs (AMD EPYC).", "RPBE single point, with a search for lower electronic states, in the DFT code (147 atoms): 590 s on 16 vCPUs (AMD EPYC).", "r²SCAN relaxations of forms, paths and saddles in the DFT code, 8 runs (107 to 108 atoms): 292 to 1,163 s each on 16 vCPUs (AMD EPYC 9755, Intel Xeon 6975P-C, Intel Xeon Platinum 8124M)."]}